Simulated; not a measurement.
{"formula": "Th3N4", "space_group": "R-3m", "property": "Bader charges", "method": {"name": "r²SCAN, with Bader's analysis of the density", "program": "our DFT code", "known_error": "In our tests on over 100 crystals, our DFT code's and VASP's mean charges of an element differed by 0.01 e in the median, and by about 0.3 e at most, in perchlorates, where our DFT code's match a calculation with all the electrons."}, "notes": ["Sites are numbered by element in the order of the structure's list, and are given only where an element's atoms differ by 0.05 e or more.", "A Bader charge is not an oxidation state: in a salt it's usually smaller, and in an alloy it also counts how the atoms share the space.", "Our own script averages the atoms' charges, and gives any maximum of the density on a bond between two like atoms of a non-metal or metalloid to those atoms.", "The values leave out spin–orbit coupling.", "The remaining notes are on the crystal's structure and ground state.", "The gap in r²SCAN is typically 20 to 30% too narrow, by our tests."], "values": {"mean_charges_e": {"Th": 2.39, "N": -1.79}, "charges_of_unlike_sites_e": {"N1": -1.76, "N2": -1.82}, "mean_basin_volumes_Å3": {"Th": 19.2, "N": 15.3}}, "structure": {"cell": {"a": 3.874, "c": 27.468}, "sites": [["Th", "3a", 0, 0, 0], ["Th", "6c", 0, 0, 0.2219], ["N", "6c", 0, 0, 0.1325], ["N", "6c", 0, 0, 0.377]], "relaxed_in": "r²SCAN", "starting_structure": "a measured one from the Crystallography Open Database"}, "ground_state": {"method": "r²SCAN", "program": "our DFT code", "energy_above_hull_meV_per_atom": 0, "magnetic_order": "none"}, "run_times": {"this_property": ["Our DFT code, r²SCAN single point with Bader charges (7 atoms, 432 k-points): 9 s on 4 vCPUs (Intel Xeon)."]}}